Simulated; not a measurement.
{"formula": "Ti4Ru3Pd", "space_group": "Pmmm", "property": "plasma frequency and Fermi velocity", "method": {"name": "r²SCAN", "program": "The DFT code and BoltzTraP2 26.3.1", "known_error": "In our tests on 28 metals, its plasma frequencies missed the measured ones by 13% in the median and were mostly too high, most of all in the magnets Fe and FeSn, at 1.7 and 2.6 times the measured."}, "notes": ["BoltzTraP2 interpolated the bands from 7502 irreducible k-points. The sums over the Fermi surface are at 300 K, without spin–orbit coupling. The plasma frequency is Drude's, unscreened. All electrons are taken to have one mean free path λ, which isn't calculated. Correlations that make electrons heavier are left out.", "These are the figures of the magnetic order that is given, and can change much with that order."], "caution": "The crystal's structure or ground state is in some doubt; see the notes after the results.", "structure": {"cell": {"a": 3.092, "b": 4.372, "c": 8.695}, "sites": [["Ti", "1a", 0, 0, 0], ["Ti", "1c", 0, 0, 0.5], ["Ti", "2r", 0, 0.5, 0.2425], ["Ru", "1f", 0.5, 0.5, 0], ["Ru", "2s", 0.5, 0, 0.2503], ["Pd", "1h", 0.5, 0.5, 0.5]], "relaxed_in": "r²SCAN", "starting_structure": "a calculated one from the Alexandria database"}, "values": {"plasma_frequency_eV": 3.63, "rms_fermi_velocity_1e5_m_per_s": 3.08, "resistivity_times_mean_free_path_1e-16_ohm_m2": 13.3, "lowest_plasma_frequency_eV": 2.44, "highest_plasma_frequency_eV": 4.14, "resistivity_times_mean_free_path_along_best_axis_1e-16_ohm_m2": 10.1, "resistivity_times_mean_free_path_along_worst_axis_1e-16_ohm_m2": 28.2}, "ground_state": {"method": "r²SCAN", "program": "dft", "energy_above_hull_meV_per_atom": 54, "magnetic_order": "antiferromagnetic", "kind_of_order_is_decided_in_this_method": false}, "notes_on_the_results": {"notes": ["The plasma frequency is 4.14 eV along a, 4.05 along b and 2.44 along c, with a root mean square of 3.63. On their own k-mesh, these sums have 0.78 states per eV and atom at the Fermi level.", "The resistivity times λ is 10.1 × 10⁻¹⁶ Ω m² along a, 11.0 along b and 28.2 along c, with a harmonic mean of 13.3.", "The remaining notes are on the crystal's structure and ground state.", "The magnetic order is undecided, since the lowest states are too close to rank with confidence. DFT often gives a metal weak moments that the real one lacks, so this one's may not be real."]}, "run_times": {"this_property": ["r²SCAN single point with band energies, 42 runs (16 atoms, 352 k-points, spin-polarised): from 48 s (bands at 72 k-points) to 1.8 min (bands at 320 k-points) on 16 vCPUs (AMD EPYC), summing to 51 min.", "BoltzTraP2, band interpolation and Boltzmann transport, 5 runs (16 atoms): from 9 s (26 bands, 72 irreducible k-points) to 74 s (32 bands, 2,816 irreducible k-points) on 4 vCPUs (AMD EPYC), summing to 2.1 min.", "BoltzTraP2, band interpolation and Boltzmann transport (16 atoms, 32 bands, 7,502 irreducible k-points): 4.5 min on 32 vCPUs (AMD EPYC).", "Together these used 16 vCPU-hours."]}}